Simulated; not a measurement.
{"formula": "Sr2CuSbS5", "space_group": "Cmc2_1", "property": "Bader charges", "method": {"name": "r²SCAN, with Bader's analysis of the density", "program": "our DFT code", "known_error": "In our tests on over 100 crystals, our DFT code's and VASP's mean charges of an element differed by 0.01 e in the median, and by about 0.3 e at most, in perchlorates, where our DFT code's match a calculation with all the electrons."}, "notes": ["Sites are numbered by element in the order of the structure's list, and are given only where an element's atoms differ by 0.05 e or more.", "A Bader charge is not an oxidation state: in a salt it's usually smaller, and in an alloy it also counts how the atoms share the space.", "Our own script averages the atoms' charges, and gives any maximum of the density on a bond between two like atoms of a non-metal or metalloid to those atoms.", "The values leave out spin–orbit coupling.", "The remaining notes are on the crystal's structure and ground state.", "r²SCAN puts Cu's and Ag's filled d levels too high, so such a compound's gap is typically 0.6 to 1.1 eV too narrow, and can close."], "values": {"mean_charges_e": {"Sr": 1.55, "Cu": 0.54, "Sb": 1.51, "S": -1.03}, "charges_of_unlike_sites_e": {"S1": -0.87, "S2": -0.95, "S3": -0.97, "S4": -1.13, "S5": -1.24}, "mean_basin_volumes_Å3": {"Sr": 18.7, "Cu": 15.0, "Sb": 16.9, "S": 27.7}}, "structure": {"cell": {"a": 4.002, "b": 18.29, "c": 11.365}, "sites": [["Sr", "4a", 0, 0.1135, 0], ["Sr", "4a", 0, 0.1138, 0.408], ["Cu", "4a", 0, 0.4466, 0.143], ["Sb", "4a", 0, 0.2232, 0.7081], ["S", "4a", 0, 0.0825, 0.7072], ["S", "4a", 0, 0.279, 0.0551], ["S", "4a", 0, 0.2795, 0.3595], ["S", "4a", 0, 0.3594, 0.7054], ["S", "4a", 0, 0.4988, 0.9651]], "relaxed_in": "r²SCAN", "starting_structure": "a calculated one from the Alexandria database"}, "ground_state": {"method": "r²SCAN", "program": "our DFT code", "energy_above_hull_meV_per_atom": 88, "magnetic_order": "none"}, "run_times": {"this_property": ["Our DFT code, r²SCAN single point with Bader charges (18 atoms, 120 k-points): 76 s on 4 vCPUs (AMD EPYC)."]}}